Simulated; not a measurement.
{"formula": "In2MoO4(TeO3)2", "space_group": "P2_1/c", "property": "Bader charges", "method": {"name": "r²SCAN+rVV10, with Bader's analysis of the density", "program": "our DFT code", "known_error": "In our tests on over 100 crystals, our DFT code's and VASP's mean charges of an element differed by 0.01 e in the median, and by about 0.3 e at most, in perchlorates, where our DFT code's match a calculation with all the electrons."}, "notes": ["Sites are numbered by element in the order of the structure's list, and are given only where an element's atoms differ by 0.05 e or more.", "A Bader charge is not an oxidation state: in a salt it's usually smaller, and in an alloy it also counts how the atoms share the space.", "Our own script averages the atoms' charges, and gives any maximum of the density on a bond between two like atoms of a non-metal or metalloid to those atoms.", "The values leave out spin–orbit coupling.", "The remaining notes are on the crystal's structure and ground state.", "In a wide-gap oxide of Ti, V, Nb, Ta, Mo or W, the gap in r²SCAN+rVV10 is typically 0 to 15% below the measured edge of absorption, by our tests."], "structure": {"cell": {"a": 11.97, "b": 5.341, "c": 16.88, "beta": 131.83}, "sites": [["In", "4e", 0.0312, 0.2079, 0.1863], ["In", "4e", 0.1811, 0.7408, 0.1252], ["Mo", "4e", 0.3305, 0.7302, 0.3924], ["Te", "4e", 0.1879, 0.1945, 0.4657], ["Te", "4e", 0.3923, 0.2346, 0.7649], ["O", "4e", 0.0163, 0.1044, 0.9153], ["O", "4e", 0.0824, 0.0486, 0.3256], ["O", "4e", 0.1023, 0.5926, 0.9791], ["O", "4e", 0.189, 0.5306, 0.3732], ["O", "4e", 0.2067, 0.0759, 0.7186], ["O", "4e", 0.2549, 0.5687, 0.779], ["O", "4e", 0.2757, 0.0847, 0.134], ["O", "4e", 0.393, 0.5825, 0.9989], ["O", "4e", 0.3973, 0.5571, 0.2021], ["O", "4e", 0.48, 0.5783, 0.418]], "relaxed_in": "r²SCAN+rVV10", "starting_structure": "a measured one from the Crystallography Open Database"}, "values": {"mean_charges_e": {"In": 2.04, "Mo": 2.73, "Te": 2.47, "O": -1.17}, "charges_of_unlike_sites_e": {"O1": -1.25, "O2": -1.26, "O3": -1.26, "O4": -1.15, "O5": -1.26, "O6": -1.15, "O7": -1.24, "O8": -0.96, "O9": -1.24, "O10": -0.97}, "mean_basin_volumes_Å3": {"In": 11.7, "Mo": 9.9, "Te": 15.7, "O": 13.6}}, "ground_state": {"method": "r²SCAN+rVV10", "program": "our DFT code", "energy_above_hull_meV_per_atom": 0, "magnetic_order": "none"}, "run_times": {"this_property": ["Our DFT code, r²SCAN+rVV10 single point with Bader charges (60 atoms, 60 k-points): 88 s on 16 vCPUs (AMD EPYC)."]}}